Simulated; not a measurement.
{"formula": "Y3BiP2", "space_group": "P-3m1", "property": "plasma frequency and Fermi velocity", "method": {"name": "r²SCAN+rVV10", "program": "The DFT code and BoltzTraP2 26.3.1", "known_error": "In our tests on 28 metals, its plasma frequencies missed the measured ones by 13% in the median and were mostly too high, most of all in the magnets Fe and FeSn, at 1.7 and 2.6 times the measured."}, "notes": ["BoltzTraP2 interpolated the bands from 362 irreducible k-points. The sums over the Fermi surface are at 300 K, without spin–orbit coupling. The plasma frequency is Drude's, unscreened. All electrons are taken to have one mean free path λ, which isn't calculated. Correlations that make electrons heavier are left out."], "values": {"plasma_frequency_eV": 2.79, "rms_fermi_velocity_1e5_m_per_s": 5.42, "resistivity_times_mean_free_path_1e-16_ohm_m2": 35.8, "lowest_plasma_frequency_eV": 1.69, "highest_plasma_frequency_eV": 3.21, "resistivity_times_mean_free_path_along_best_axis_1e-16_ohm_m2": 27.6, "resistivity_times_mean_free_path_along_worst_axis_1e-16_ohm_m2": 89.1}, "structure": {"cell": {"a": 4.098, "c": 10.394}, "sites": [["Y", "1a", 0, 0, 0], ["Y", "2d", "1/3", "2/3", 0.3044], ["Bi", "1b", 0, 0, 0.5], ["P", "2d", "1/3", "2/3", 0.844]], "relaxed_in": "r²SCAN+rVV10", "starting_structure": "a calculated one from the Open Quantum Materials Database"}, "ground_state": {"method": "r²SCAN+rVV10", "program": "dft", "energy_above_hull_meV_per_atom": 36, "magnetic_order": "none"}, "notes_on_the_results": {"notes": ["The plasma frequency is 3.21 eV in the ab plane and 1.69 along c, with a root mean square of 2.79. On their own k-mesh, these sums have 0.26 states per eV and atom at the Fermi level.", "The resistivity times λ is 27.6 × 10⁻¹⁶ Ω m² in the ab plane and 89.1 along c, with a harmonic mean of 35.8."]}, "run_times": {"this_property": ["r²SCAN+rVV10 single point with band energies (6 atoms, 400 k-points, bands at 68 k-points): 11 s on 4 vCPUs (AMD EPYC).", "r²SCAN+rVV10 single point with band energies, 4 runs (6 atoms, 400 k-points): from 6 s (bands at 362 k-points) to 10 s (bands at 320 k-points) on 16 vCPUs, summing to 31 s.", "BoltzTraP2, band interpolation and Boltzmann transport, 3 runs (6 atoms, 4 bands): from 3 s (183 irreducible k-points) to 5 s (362 irreducible k-points) on 4 vCPUs, summing to 12 s.", "Together these used 9.8 vCPU-minutes."]}}